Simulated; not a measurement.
{"material": "amorphous Sr₀.₉Hf₀.₁O₁.₁ on monolayer WS₂", "family": "amorphous insulators on monolayer channels", "design": {"channel": "WS2", "host": "Sr", "guest": "Hf", "share": 0.1, "nitrogen": 0}, "what": "one cell of amorphous Sr₀.₉Hf₀.₁O₁.₁", "formula": "Hf5Sr43O53", "method": "Quenched from the melt with the learned potential PET-MAD, which also gave the vibrations, and relaxed with its cell in r²SCAN (our DFT code). The gap with vibrations is from one snapshot, so its difference from the gap at rest is noisy. A gap is at Γ. It passes over one filled level for every 20 anions, and up to as many empty ones that are spread over fewer than ten atoms. The optical permittivity is from r²SCAN in VASP.", "check_against_measurements": {"summary": "This method failed its check, against 20 barriers for holes by photoemission on MoS₂ and WS₂ of one or more layers. A change of insulator was 1.31 eV off (root mean square), where 0.5 was allowed and predicting no change gives 1.28. The values were 1.0 eV off, and the worst, one each of TiO₂ and ZnO, 2.5 eV. Three changes of channel on silica were 0.95 eV off, against 0.57. Six conduction edges by internal photoemission were from 0.4 eV too low to 1.4 eV too high. These figures are from before hydrogen was tethered to the anions in the melt. The channel's gap, which the barrier for electrons subtracts, is unchecked, as are the density, the permittivity and the bonds.", "properties": {}}, "caveats": ["By our own rule, a cell is partly crystallised if its cations' strongest Bragg peak is over half a perfect crystal's. Glassy ones have 0.15 to 0.4 of it, and some lie between.", "The hybrid's gaps of these glasses can miss those of real films by about 2 eV either way. Silica's is 9.9 eV against a measured 8.9 (Afanas'ev and Stesmans, 2000)."], "quench_ps": 13.8, "partly_crystallised": false, "gap_ev": {"r2scan": 2.449, "hse06": 3.359, "dielectric_dependent_pbe0": 4.588, "dielectric_dependent_pbe0_with_vibrations": 4.374}, "cations": {"Hf": {"anions_around": 4.8, "median_bond_angstrom": 2.003}, "Sr": {"anions_around": 5.233, "median_bond_angstrom": 2.516}}, "largest_force_left_ev_angstrom": 0.041, "structure_from_learned_potential": {"lattice_angstrom": [[12.708, 0.0, 0.0], [0.0, 12.708, 0.0], [0.0, 0.0, 12.708]], "sites_fractional": [["Hf", 0.2859, 0.4745, 0.9471], ["Sr", 0.3816, 0.5272, 0.718], ["O", 0.4726, 0.3196, 0.1445], ["Sr", 0.4226, 0.8315, 0.167], ["Sr", 0.5968, 0.7769, 0.3771], ["O", 0.2485, 0.3558, 0.0413], ["O", 0.9363, 0.0081, 0.1563], ["Sr", 0.0079, 0.8868, 0.7736], ["O", 0.9042, 0.7971, 0.938], ["O", 0.1492, 0.3167, 0.4757], ["Hf", 0.0312, 0.3218, 0.377], ["O", 0.7026, 0.3361, 0.9276], ["O", 0.4644, 0.124, 0.9319], ["Sr", 0.9356, 0.765, 0.5408], ["Sr", 0.0532, 0.9327, 0.0153], ["Sr", 0.0958, 0.1373, 0.1964], ["Sr", 0.8231, 0.055, 0.3074], ["Sr", 0.8739, 0.3671, 0.8331], ["O", 0.5217, 0.5993, 0.442], ["O", 0.0198, 0.3924, 0.7014], ["Sr", 0.5366, 0.8405, 0.7379], ["O", 0.6102, 0.8679, 0.182], ["O", 0.6968, 0.0832, 0.9384], ["O", 0.1199, 0.9186, 0.6129], ["O", 0.1287, 0.986, 0.3104], ["Sr", 0.2488, 0.7455, 0.9699], ["O", 0.2877, 0.0703, 0.5128], ["O", 0.2647, 0.1969, 0.2684], ["Hf", 0.5624, 0.0207, 0.2768], ["O", 0.4403, 0.4882, 0.9309], ["Sr", 0.814, 0.5427, 0.3223], ["Sr", 0.6153, 0.4775, 0.8423], ["O", 0.0539, 0.6419, 0.6332], ["Sr", 0.5617, 0.9693, 0.0104], ["Sr", 0.5781, 0.2969, 0.2997], ["O", 0.0821, 0.3507, 0.2355], ["O", 0.1721, 0.8679, 0.8537], ["Sr", 0.3489, 0.1822, 0.0819], ["O", 0.7637, 0.5153, 0.7255], ["Sr", 0.5951, 0.1578, 0.805], ["Sr", 0.789, 0.6842, 0.8265], ["O", 0.6517, 0.8216, 0.9034], ["O", 0.9143, 0.9237, 0.4302], ["O", 0.2334, 0.4119, 0.8169], ["Sr", 0.493, 0.9836, 0.5223], ["Sr", 0.093, 0.1712, 0.8866], ["O", 0.1234, 0.7799, 0.1285], ["O", 0.4442, 0.0268, 0.1647], ["O", 0.9378, 0.5166, 0.933], ["Sr", 0.6052, 0.2266, 0.0479], ["Sr", 0.2888, 0.375, 0.2331], ["Sr", 0.7445, 0.9331, 0.5607], ["Sr", 0.6423, 0.6305, 0.5879], ["Sr", 0.1886, 0.3083, 0.6663], ["Sr", 0.7853, 0.474, 0.0619], ["O", 0.5972, 0.8166, 0.5611], ["Sr", 0.7781, 0.9476, 0.8375], ["O", 0.3057, 0.6152, 0.5668], ["O", 0.3887, 0.6482, 0.1159], ["Sr", 0.7384, 0.7641, 0.0752], ["O", 0.2681, 0.6253, 0.8308], ["O", 0.9627, 0.1828, 0.3674], ["O", 0.4923, 0.1238, 0.3785], ["O", 0.8044, 0.643, 0.4817], ["O", 0.6884, 0.4349, 0.2199], ["O", 0.8593, 0.6376, 0.1655], ["O", 0.6662, 0.9719, 0.3911], ["Sr", 0.1483, 0.5248, 0.5079], ["Sr", 0.0069, 0.8635, 0.2621], ["Sr", 0.8988, 0.5046, 0.5962], ["Sr", 0.5223, 0.5004, 0.1264], ["O", 0.4557, 0.8983, 0.3493], ["O", 0.9559, 0.0373, 0.8799], ["O", 0.4308, 0.3935, 0.3648], ["Sr", 0.0553, 0.0411, 0.4657], ["O", 0.3621, 0.9217, 0.6882], ["O", 0.2641, 0.5398, 0.3545], ["O", 0.1827, 0.0811, 0.023], ["O", 0.2117, 0.1261, 0.7395], ["O", 0.3492, 0.4065, 0.5688], ["Sr", 0.8553, 0.1265, 0.0225], ["Hf", 0.243, 0.0084, 0.6446], ["Hf", 0.389, 0.5189, 0.4535], ["Sr", 0.224, 0.6334, 0.1969], ["O", 0.409, 0.8538, 0.9707], ["O", 0.9529, 0.4473, 0.4205], ["O", 0.6602, 0.5944, 0.9949], ["O", 0.5383, 0.6397, 0.752], ["O", 0.6312, 0.0136, 0.6942], ["O", 0.1694, 0.562, 0.0234], ["Sr", 0.992, 0.666, 0.0384], ["Sr", 0.5002, 0.6855, 0.9367], ["O", 0.8412, 0.826, 0.6916], ["Sr", 0.3101, 0.0236, 0.3203], ["Sr", 0.229, 0.748, 0.6798], ["Sr", 0.3409, 0.2478, 0.4481], ["Sr", 0.3143, 0.9996, 0.8935], ["Sr", 0.0839, 0.542, 0.7999], ["Sr", 0.0591, 0.403, 0.0583], ["O", 0.6652, 0.1252, 0.2083], ["O", 0.9637, 0.2708, 0.9783]]}, "structure_after_r2scan": {"lattice_angstrom": [[12.63, -0.374, 0.128], [-0.374, 12.712, -0.004], [0.128, -0.004, 12.777]], "sites_fractional": [["Hf", 0.2813, 0.469, 0.9472], ["Sr", 0.3825, 0.5312, 0.718], ["O", 0.4775, 0.3228, 0.1408], ["Sr", 0.4191, 0.837, 0.1633], ["Sr", 0.5827, 0.7805, 0.3741], ["O", 0.2453, 0.349, 0.042], ["O", 0.9311, 0.9897, 0.1541], ["Sr", 0.006, 0.8787, 0.7818], ["O", 0.9069, 0.7868, 0.9369], ["O", 0.1467, 0.3161, 0.4732], ["Hf", 0.0268, 0.3172, 0.3795], ["O", 0.702, 0.3516, 0.9359], ["O", 0.4687, 0.125, 0.9281], ["Sr", 0.942, 0.7678, 0.5476], ["Sr", 0.0587, 0.9279, 0.017], ["Sr", 0.0975, 0.1327, 0.1979], ["Sr", 0.8239, 0.0465, 0.3051], ["Sr", 0.8727, 0.358, 0.8438], ["O", 0.5221, 0.6014, 0.4455], ["O", 0.0149, 0.3904, 0.6982], ["Sr", 0.5343, 0.8451, 0.7359], ["O", 0.6097, 0.8782, 0.1798], ["O", 0.7028, 0.0959, 0.9288], ["O", 0.1146, 0.9105, 0.6122], ["O", 0.1233, 0.9818, 0.3063], ["Sr", 0.2516, 0.7409, 0.9676], ["O", 0.2814, 0.0663, 0.5082], ["O", 0.2666, 0.1944, 0.2668], ["Hf", 0.5639, 0.0252, 0.2727], ["O", 0.4357, 0.4946, 0.9313], ["Sr", 0.8183, 0.5493, 0.326], ["Sr", 0.6127, 0.4806, 0.8476], ["O", 0.0534, 0.6407, 0.6364], ["Sr", 0.5653, 0.975, 0.0067], ["Sr", 0.5757, 0.3032, 0.2973], ["O", 0.0819, 0.3403, 0.2384], ["O", 0.1717, 0.8606, 0.8568], ["Sr", 0.3525, 0.1824, 0.0802], ["O", 0.7613, 0.5172, 0.7304], ["Sr", 0.598, 0.162, 0.7991], ["Sr", 0.7746, 0.6935, 0.825], ["O", 0.6554, 0.8338, 0.9041], ["O", 0.9091, 0.9159, 0.4278], ["O", 0.2257, 0.4037, 0.8191], ["Sr", 0.4932, 0.987, 0.5169], ["Sr", 0.1019, 0.1734, 0.8902], ["O", 0.1318, 0.7765, 0.1287], ["O", 0.4475, 0.0321, 0.1618], ["O", 0.9443, 0.5028, 0.9469], ["Sr", 0.6107, 0.229, 0.048], ["Sr", 0.2869, 0.3737, 0.2325], ["Sr", 0.7461, 0.9335, 0.554], ["Sr", 0.6449, 0.6368, 0.5876], ["Sr", 0.1832, 0.3072, 0.6628], ["Sr", 0.7817, 0.4865, 0.0626], ["O", 0.5928, 0.8184, 0.558], ["Sr", 0.7779, 0.9623, 0.8235], ["O", 0.304, 0.6101, 0.5685], ["O", 0.3948, 0.6522, 0.1207], ["Sr", 0.7495, 0.7797, 0.0754], ["O", 0.2648, 0.6226, 0.8264], ["O", 0.96, 0.1738, 0.3721], ["O", 0.4933, 0.1264, 0.3754], ["O", 0.8129, 0.6371, 0.4901], ["O", 0.688, 0.448, 0.2226], ["O", 0.8683, 0.6618, 0.1758], ["O", 0.66, 0.9771, 0.3911], ["Sr", 0.1408, 0.5236, 0.5085], ["Sr", 0.9972, 0.8488, 0.2604], ["Sr", 0.8932, 0.5004, 0.5998], ["Sr", 0.5229, 0.5064, 0.1307], ["O", 0.4485, 0.8992, 0.3458], ["O", 0.9612, 0.0313, 0.8836], ["O", 0.4282, 0.3963, 0.3608], ["Sr", 0.0555, 0.0358, 0.4629], ["O", 0.3606, 0.9275, 0.6846], ["O", 0.2629, 0.5373, 0.3572], ["O", 0.1862, 0.0789, 0.022], ["O", 0.2085, 0.1235, 0.7338], ["O", 0.3545, 0.403, 0.5708], ["Sr", 0.8583, 0.1126, 0.0279], ["Hf", 0.2392, 0.0057, 0.6419], ["Hf", 0.387, 0.5167, 0.4548], ["Sr", 0.2259, 0.6309, 0.2001], ["O", 0.4117, 0.8563, 0.9634], ["O", 0.9524, 0.4434, 0.4204], ["O", 0.6641, 0.6055, 0.9964], ["O", 0.5477, 0.6465, 0.757], ["O", 0.6374, 0.0176, 0.692], ["O", 0.1737, 0.5562, 0.0277], ["Sr", 0.9964, 0.664, 0.0374], ["Sr", 0.5055, 0.691, 0.9417], ["O", 0.8361, 0.8303, 0.6899], ["Sr", 0.3082, 0.0216, 0.3168], ["Sr", 0.227, 0.7442, 0.6791], ["Sr", 0.3385, 0.2459, 0.4456], ["Sr", 0.3165, 0.9983, 0.8883], ["Sr", 0.0814, 0.5359, 0.8011], ["Sr", 0.0554, 0.3957, 0.0644], ["O", 0.6738, 0.1281, 0.2035], ["O", 0.9647, 0.2605, 0.9785]]}, "run_times": ["r²SCAN and HSE06 on the channel in our DFT code, 2 runs (3 to 12 atoms): 22 to 28 s each on 16 vCPUs (AMD EPYC, Intel Xeon).", "melt, quench and vibrations of the glass with PET-MAD, 6 runs (101 atoms): 1,676 to 2,300 s each on 4 vCPUs (AMD EPYC).", "r²SCAN relaxation of the glass in our DFT code, 6 runs (101 atoms): 177 to 841 s each on 16 vCPUs (AMD EPYC, Intel Xeon).", "levels of the glass in our DFT code, once with HSE06 and twice with dielectric-dependent PBE0, 6 runs (101 atoms): 343 to 784 s each on 16 vCPUs (AMD EPYC).", "melt and quench of the film with PET-MAD, 16 runs (121 atoms): 1,746 to 2,391 s each on 4 vCPUs (AMD EPYC).", "relaxation of the sheet on the film with PET-MAD and D3, 16 runs (157 atoms): 181 to 822 s each on 4 vCPUs (AMD EPYC, Intel Xeon).", "r²SCAN+rVV10 relaxation of the stack in our DFT code, 16 runs (157 atoms): 100 to 412 s each on 16 vCPUs (AMD EPYC, Intel Xeon)."]}